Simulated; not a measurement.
{"series": "Guests making the same hops into vacancies of amorphous Zr₄₁Si₁₁N₄₈, in which only the guest changes", "guest": "Cu", "host": "amorphous Zr₄₁Si₁₁N₄₈", "what": "One Cu atom on a site of Zr, hopping into a vacancy of that site's element beside it. A real glass needn't diffuse by vacancies, which can close up, above all when it's warm.", "method": "Plane-wave PAW DFT in our DFT code, in neutral cells at the host's own lattice, with a Gaussian smearing of 0.1 eV and no vibrational terms. r²SCAN relaxed the atoms to about 0.025 eV/Å, and ran climbing-image elastic bands to 0.06, at the one k-point (¼, ¼, ¼) and without the program's default test that a top has only one unstable direction. Its energies are single points with a search for lower electronic states, on a shifted 2×2×2 mesh, with a smooth cutoff centred on 510 eV, and are extrapolated to no smearing. PBEsol and RPBE have the same structures, scaled to the host's volume in that functional, with no relaxation or search of their own, so a very low barrier can come out negative. They start from r²SCAN's state, or for a foreign guest from V to Ni afresh, with a moment on it.", "search": "The learned potential PET-MAD-S 1.6 tried 24 random vacancies, each with up to three of its nearest like atoms. 19 stayed open at both ends of a hop with a barrier, and each took its easiest such hop. r²SCAN ran 11 of them for the host's own atom, and these are among those that it confirmed. So they aren't a fair sample of all its sites, and probably favour that atom over a guest. A guest starts from that atom's band. The potential also relaxed three bowed paths for it, and r²SCAN ran the lowest that went another way, if that was about as low. Other neighbours' hops, and the vacancy's way back round the guest, weren't tried.", "definitions": "The substitution energy is that of exchanging a host atom for the guest, with both elements as reservoirs. It and the binding count from any lower state to which the host relaxed once its atom was put back (host_settled_by_eV). A vacancy's formation energy is against its own element too. The binding is positive where the guest makes the vacancy cheaper to form. The barrier is the path's top over its start. The activation over the host's own atom is the guest's barrier, less that atom's on the same hop and less the binding. An element's reference is its crystal, relaxed in each functional: face-centred cubic Cu; hexagonal close-packed Zr. A rate is (kT/h) exp(−barrier/kT), with that prefactor assumed, for a guest that is already at the start. It ignores the hop back, and so is no rate of diffusion. Neighbours lie within 0.45 Å of the sum of the two covalent radii. Charges and volumes are Bader's, and are null where the program warned of unstable basins at or beside the guest, and for Be, whose charges proved erratic. Moments are Hirshfeld's, and in a host that is otherwise no magnet a small one on the cell alone may be an artefact. atoms_near lists those within 3.6 Å of the guest, by their x, y and z from it in Å. band is at the one k-point, and gives each image's distance of the guest from its start in Å, and its energy in eV. Of the other bands, an unfinished one was usually stopped as too high, so its top is no saddle, and one to no well ends under 0.05 eV below its top. band's_warnings are the program's own codes. estimated_change_at_a_relaxed_volume_eV comes from the pressures and the bulk modulus, and isn't included in any value.", "lab_check": "This sort of host hasn't been checked. In metallic glasses, changes between guests in the main method's mean activation over the host's own atom missed those in measured activation energies of diffusion by 105% of their size.", "known_errors": "Sites differ, and one guest's barriers in one host scatter by a median 60% of their mean. A missed path leaves a barrier too high. Twice as many bowed paths from another seed moved 48 barriers by a mean of 0.000 eV (0.0% of their mean size). Going from the one k-point to the mesh moved 1309 barriers of voids and vacancies by a mean of 0.05 eV (5% of their mean size), and a 3×3×3 mesh then moved 16 voids' barriers by a mean of 0.02 eV (1% of their mean size). VASP's r²SCAN, on the same structures, differed from 23 barriers by a mean of 0.005 eV (0.5% of their mean size). The test of a top's order left 13 voids' barriers unchanged, 12 of them in metallic glasses. Three more, in trial cells of nitrides, gave no comparison, as the repeat found a lower start. No larger cell was tried.", "the_host": {"cells": "3 periodic cells with no surface, chosen from four or five for a low energy and no strong Bragg peak, though so small a cell can be partly ordered or demixed. Learned potentials quenched them from the melt (NEP89, under 1 GPa, at about 100 and 500 K/ps; PET-MAD-S 1.6 at about 200 K/ps), with springs to keep hot anions from pairing. The learned PET-MAD-S 1.6 annealed each briefly and kept whichever of 430 or more local disturbances, swaps of unlike atoms among them, lowered it, and r²SCAN relaxed it to about zero stress. Such a glass can still settle further, and a deposited film can be more porous, less pure or crystalline.", "atoms_in_a_cell": {"N": 54, "Si": 12, "Zr": 46}, "in_r²SCAN_without_spin": {"density_g_cm3": 5.44, "one_cell's_rough_bulk_modulus_GPa": 140, "states_at_the_Fermi_level_per_eV_and_atom": 0.15}}, "over_the_hops": {"on_Zr_sites": {"substitution_energy_eV": {"count": 4, "mean": {"r²SCAN": 3.55, "PBEsol": 3.72, "RPBE": 3.28}, "r²SCAN's_range": [2.97, 4.54], "r²SCAN's_standard_error": 0.35, "methods'_agreement_beyond_0.05_eV": {"on_each_member's_sign": {"agree": 4, "disagree": 0}, "on_each_pair's_order": {"agree": 6, "disagree": 0}}}, "activation_over_the_host's_own_atom_eV": {"count": 2, "mean": {"r²SCAN": -1.38, "PBEsol": -1.51, "RPBE": -1.37}, "r²SCAN's_range": [-1.56], "r²SCAN's_standard_error": 0.18, "methods'_agreement_beyond_0.05_eV": {"on_each_member's_sign": {"agree": 2, "disagree": 0}, "on_each_pair's_order": {"agree": 1, "disagree": 0}}}}}, "hops": [{"hop": 1, "cell": 1, "between_sites_of": "Zr", "substitution_energy_eV": {"r²SCAN": 2.97, "PBEsol": 3.12, "RPBE": 2.76}, "activation_over_the_host's_own_atom_eV": {"r²SCAN": -1.56, "PBEsol": -1.67, "RPBE": -1.69}, "barrier_of_the_host's_own_atom_eV": {"r²SCAN": 2.61, "PBEsol": 2.78, "RPBE": 2.51}, "vacancy's_formation_energy_with_no_guest_eV": {"r²SCAN": 1.91, "PBEsol": 2.04, "RPBE": 1.53}, "in_r²SCAN": {"with_no_vacancy": {"distance_from_the_site_Å": 0.7, "neighbours": {"N": {"count": 2, "shortest_Å": 1.95, "mean_Å": 1.97}, "Si": {"count": 1, "shortest_Å": 2.33, "mean_Å": 2.33}, "Zr": {"count": 5, "shortest_Å": 2.91, "mean_Å": 2.98}}, "charge_e": 0.23, "volume_Å³": 14.0, "moment_μB": 0.0}, "at_the_start": {"neighbours": {"N": {"count": 2, "shortest_Å": 1.92, "mean_Å": 1.99}, "Si": {"count": 1, "shortest_Å": 2.33, "mean_Å": 2.33}, "Zr": {"count": 4, "shortest_Å": 2.93, "mean_Å": 3.02}}, "charge_e": 0.28, "volume_Å³": 15.3, "moment_μB": 0.0, "atoms_near": "N 1.08 1.59 -0.10; N 1.02 -1.75 0.39; Si -2.06 -1.07 -0.28; N -0.78 -0.40 2.68; Zr -1.19 0.27 -2.66; Zr -0.12 -2.80 -1.09; Zr 2.19 1.21 -1.73; Zr -0.19 -2.35 2.00; N 0.93 0.28 -3.15; N -2.64 1.74 1.22"}, "at_the_top": {"neighbours": {"N": {"count": 1, "shortest_Å": 1.9, "mean_Å": 1.9}, "Si": {"count": 1, "shortest_Å": 2.31, "mean_Å": 2.31}, "Zr": {"count": 4, "shortest_Å": 2.81, "mean_Å": 3.17}}, "charge_e": 0.21, "volume_Å³": 16.5, "moment_μB": 0.0, "cell's_moment_μB": 0.5, "atoms_near": "N 1.48 1.18 -0.17; Si -1.58 -1.66 -0.25; N -2.04 1.23 1.16; Zr -0.74 -0.32 -2.69; N 1.49 -2.39 0.37; N -0.32 -0.97 2.67; Zr 2.63 0.62 -1.73; Zr -3.10 0.70 -0.54; Zr -1.30 0.89 3.05; N 1.38 -0.32 -3.15; Zr 0.28 -2.91 1.96; Zr 2.51 2.14 1.24; Zr 0.36 -3.38 -1.10"}, "moving_most_across_the_top": "the guest", "at_the_end": {"neighbours": {"N": {"count": 2, "shortest_Å": 1.87, "mean_Å": 1.89}, "Si": {"count": 1, "shortest_Å": 2.58, "mean_Å": 2.58}, "Zr": {"count": 4, "shortest_Å": 3.02, "mean_Å": 3.15}}, "charge_e": 0.43, "volume_Å³": 16.7, "moment_μB": 0.0, "cell's_moment_μB": 0.4}, "jump_Å": 2.44, "neighbours_left_behind": 6, "other_atoms_that_moved_over_1_Å": [], "band": [[0.0, 0.0], [0.3, 0.1], [0.8, 0.16], [1.0, 0.14], [1.4, 0.08], [1.7, 0.11], [2.1, 0.08], [2.4, 0.06]], "moved_with_spin": false, "rise_in_the_cell's_pressure_from_start_to_top_GPa": -0.12, "estimated_change_at_a_relaxed_volume_eV": {"barrier": 0.0}}}, {"hop": 2, "cell": 2, "between_sites_of": "Zr", "no_barrier": "From both sites the guest relaxed to within 1 Å of one place, so it makes no hop between them.", "doubts": ["At the start, the guest lies over 1 Å from its place in the hop of the host's own atom."], "substitution_energy_eV": {"r²SCAN": 3.52, "PBEsol": 3.83, "RPBE": 3.31}, "barrier_of_the_host's_own_atom_eV": {"r²SCAN": 2.05, "PBEsol": 2.2, "RPBE": 1.78}, "vacancy's_formation_energy_with_no_guest_eV": {"r²SCAN": 2.21, "PBEsol": 2.77, "RPBE": 2.02}, "in_r²SCAN": {"with_no_vacancy": {"distance_from_the_site_Å": 0.9, "neighbours": {"N": {"count": 3, "shortest_Å": 2.07, "mean_Å": 2.13}, "Si": {"count": 1, "shortest_Å": 2.33, "mean_Å": 2.33}, "Zr": {"count": 5, "shortest_Å": 2.75, "mean_Å": 2.98}}, "charge_e": 0.35, "volume_Å³": 12.8, "moment_μB": 0.0}, "at_the_start": {"neighbours": {"N": {"count": 2, "shortest_Å": 1.97, "mean_Å": 1.99}, "Si": {"count": 1, "shortest_Å": 2.25, "mean_Å": 2.25}, "Zr": {"count": 5, "shortest_Å": 2.87, "mean_Å": 3.09}}, "charge_e": 0.28, "volume_Å³": 15.0, "moment_μB": 0.0, "cell's_moment_μB": 0.7, "atoms_near": "N 0.38 0.01 1.93; N 1.79 -0.71 -0.56; Si -1.57 -0.37 -1.57; N -0.91 2.56 -0.11; Zr 0.80 -2.15 -1.72; Zr 2.42 -0.26 1.58; Zr -0.34 1.86 2.48; Zr -2.71 1.53 0.19; N 2.65 1.67 0.99; N 1.59 2.20 -2.02; Zr -0.52 2.66 -2.15"}}}, {"hop": 3, "cell": 2, "between_sites_of": "Zr", "no_barrier": "From both sites the guest relaxed to within 1 Å of one place, so it makes no hop between them.", "no_binding": "The guest's places with and without the vacancy are 1.6 Å apart, so the difference between two sites might count as binding.", "doubts": ["At the start, the guest lies over 1 Å from its place in the hop of the host's own atom."], "substitution_energy_eV": {"r²SCAN": 3.17, "PBEsol": 3.43, "RPBE": 3.03}, "barrier_of_the_host's_own_atom_eV": {"r²SCAN": 0.39, "PBEsol": 0.32, "RPBE": 0.45}, "vacancy's_formation_energy_with_no_guest_eV": {"r²SCAN": 4.47, "PBEsol": 4.95, "RPBE": 3.87}, "in_r²SCAN": {"with_no_vacancy": {"distance_from_the_site_Å": 0.5, "neighbours": {"N": {"count": 3, "shortest_Å": 1.99, "mean_Å": 2.03}, "Zr": {"count": 7, "shortest_Å": 2.74, "mean_Å": 3.03}}, "charge_e": 0.56, "volume_Å³": 12.2, "moment_μB": 0.0}, "at_the_start": {"neighbours": {"N": {"count": 3, "shortest_Å": 1.9, "mean_Å": 1.97}, "Zr": {"count": 5, "shortest_Å": 2.9, "mean_Å": 3.15}}, "charge_e": 0.6, "volume_Å³": 15.9, "moment_μB": 0.0, "atoms_near": "N -0.17 0.71 1.75; N 0.07 -0.36 -1.87; N 1.38 -1.57 0.32; Zr -1.90 0.54 -2.12; Zr 1.98 -0.49 2.11; Zr 2.78 -0.81 -1.00; N -2.97 -0.63 -0.85; N 3.12 1.07 0.49; Zr 0.41 -3.34 -0.25; Zr 0.97 1.27 -3.08; Zr -0.97 -0.28 3.40"}}}, {"hop": 4, "cell": 3, "between_sites_of": "Zr", "doubts": ["Some of these results are doubtful; see the notes after them."], "substitution_energy_eV": {"r²SCAN": 4.54, "PBEsol": 4.51, "RPBE": 4.01}, "barrier_of_the_host's_own_atom_eV": {"r²SCAN": 2.83, "PBEsol": 2.83, "RPBE": 2.58}, "vacancy's_formation_energy_with_no_guest_eV": {"r²SCAN": 5.22, "PBEsol": 5.4, "RPBE": 4.23}, "in_r²SCAN": {"with_no_vacancy": {"distance_from_the_site_Å": 0.9, "neighbours": {"N": {"count": 3, "shortest_Å": 1.91, "mean_Å": 2.01}, "Zr": {"count": 5, "shortest_Å": 2.92, "mean_Å": 3.17}}, "charge_e": 0.61, "volume_Å³": 15.1, "moment_μB": 0.0}, "at_the_start": {"neighbours": {"N": {"count": 3, "shortest_Å": 1.95, "mean_Å": 1.97}, "Zr": {"count": 4, "shortest_Å": 2.98, "mean_Å": 3.13}}, "charge_e": 0.69, "volume_Å³": 14.5, "moment_μB": 0.0, "atoms_near": "N 0.91 0.88 1.48; N -1.37 -0.94 1.03; N 1.04 0.45 -1.67; N 1.74 -1.96 0.87; Zr -2.57 -1.45 -0.43; N -1.49 -1.41 -2.23; Zr -0.77 0.53 -2.95; Zr 1.56 -0.75 2.63; Zr 2.03 2.31 -1.24"}, "at_the_top": {"neighbours": {"N": {"count": 3, "shortest_Å": 1.94, "mean_Å": 1.98}, "Zr": {"count": 4, "shortest_Å": 3.0, "mean_Å": 3.17}}, "charge_e": 0.68, "volume_Å³": 14.9, "moment_μB": 0.0, "cell's_moment_μB": 0.8}, "moving_most_across_the_top": "Si, 5.9 Å from the guest", "at_the_end": {"neighbours": {"N": {"count": 4, "shortest_Å": 1.93, "mean_Å": 2.1}, "Zr": {"count": 4, "shortest_Å": 2.89, "mean_Å": 3.14}}, "charge_e": 0.86, "volume_Å³": 12.6, "moment_μB": 0.4, "cell's_moment_μB": 0.9, "moment's_size_in_each_method_μB": {"r²SCAN": 0.4, "PBEsol": 0.1, "RPBE": 0.2}}, "jump_Å": 2.98, "neighbours_left_behind": 4, "other_atoms_that_moved_over_1_Å": ["Si 1.7"], "band": [[0.0, 0.0], [0.1, 0.07], [0.1, 0.06], [0.1, 0.04], [0.1, 0.27], [0.1, -0.34], [0.2, -0.53], [1.0, -0.34], [1.7, -0.37], [2.5, -0.24], [3.0, -0.43]], "band's_warnings": ["neb_end_point"], "other_bands'_tops_eV": ["0.45 (unfinished)"], "moved_with_spin": false, "rise_in_the_cell's_pressure_from_start_to_top_GPa": 0.29, "estimated_change_at_a_relaxed_volume_eV": {"barrier": -0.03}}, "notes_on_the_results": {"doubts": ["The motion across the top is chiefly that of other atoms, so the barrier of the hopping atom's own step may differ.", "At the end, a host atom lies over 1 Å from its place in the hop of the host's own atom."]}}], "run_times": ["r²SCAN relaxations and elastic bands in our DFT code, for a hop into a vacancy, 8 runs (111 atoms): 17 to 57 s each on one H200.", "searches for lower electronic states, and single points in r²SCAN, PBEsol and RPBE, in our DFT code, 15 runs (111 to 112 atoms): 25 to 129 s each on one H200.", "a search for paths on the learned potential PET-MAD-S 1.6, 4 runs (111 atoms): 36 to 486 s each on 4 vCPUs (AMD EPYC, Intel Xeon).", "r²SCAN relaxations in our DFT code, of a guest on the host's site, 4 runs (112 atoms): 110 to 169 s each on 8 vCPUs (AMD EPYC).", "r²SCAN relaxation of an element's crystal in our DFT code, 2 runs (1 to 2 atoms): 9 to 12 s each on 8 vCPUs (AMD EPYC).", "PBEsol relaxation of an element's crystal in our DFT code, 2 runs (1 to 2 atoms): 7 to 8 s each on 8 vCPUs (AMD EPYC).", "RPBE relaxation of an element's crystal in our DFT code, 2 runs (1 to 2 atoms): 8 to 9 s each on 8 vCPUs (AMD EPYC)."]}